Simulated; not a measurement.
{"material": "amorphous SiO₂/largely crystalline HfO₂ with an oxide layer of 75% Y and 25% Mo", "family": "dipole layers between amorphous silica and largely crystalline hafnia", "design": {"dopant": "Y", "codopant": "Mo", "share": 25}, "added_cations_1e14_per_cm2": {"Mo": 1.81, "Y": 5.44}, "method": "Learned potentials made this structure. NEP89 quenched the two films, and PET-MAD relaxed them, and then, with every mass set to 25 u, melted the middle of the stack at 5000 K, held it at 3200 K for 4.5 ps, cooled it to 1400 K in 9 ps and then to 100 K, and relaxed it. r²SCAN at 500 eV (PAW, Γ point, dipole correction) then relaxed it for up to 12 steps, towards 0.12 eV/Å. Atoms tagged 0 stayed where the potentials put them, and those tagged 2 moved as one body. The undoped stacks' and crystalline oxides' values were calculated beforehand in the DFT code, with the same PAW files. A threshold shift is the vacuum step of a blank, which is the same stack with a layer of HfO₂, less this stack's.", "check_against_measurements": "This method missed its check: for six elements, differences between mean shifts were 0.32 V off, where 0.25 was allowed and predicting no change gives 0.44. That supports a large change's direction, and not its size. The other quantities are unchecked. No measured shift was compared for Mo. Measured with Y alone, in other stacks: −0.14 V for 0.1 nm of its oxide, and −0.22 V for 0.7 nm (Zheng et al., IEEE Transactions on Electron Devices, 2022).", "limits": "There is no silicon channel, gate metal or fixed charge, and the layer was put at the interface by hand. The potentials have no explicit long-range electrostatics. PET-MAD's energies favour large dipoles more than r²SCAN's do, so it probably exaggerates differences between layers. The slab's free faces can set its gap. The melt's height is fixed by an assumed volume for each oxide, which the added thickness mostly repeats.", "note": "This is one small glass. Its step scatters from glass to glass by 0.6 to 1.2 V, depending on the layer, so only the mean of many is a prediction. A state's shares are as the DFT code divides it among the atoms, and another division would give other shares.", "zero_of_the_shifts": "The blank only adds HfO₂ to HfO₂, which should shift nothing, yet its vacuum step lies 0.26 ± 0.05 V from that of the stack with no layer, for an unknown cause. So the zero of these shifts is unsure by about that much, and those from the blank were mostly more negative than the measured ones.", "threshold_shift_of_all_cells_V": {"mean": -0.419, "standard_error": 0.08, "cells": 128, "mean_from_the_stack_with_no_layer": -0.154}, "r2SCAN": {"vacuum_step_hafnia_less_silica_eV": -0.164, "slab_gap_eV": 2.237, "highest_filled_state_shares": {"O": 0.94, "Si": 0.0, "Hf": 0.03, "Mo": 0.0, "Y": 0.03}, "lowest_empty_state_shares": {"O": 0.39, "Si": 0.01, "Hf": 0.02, "Mo": 0.56, "Y": 0.03}, "threshold_shift_V": -1.658, "largest_force_left_eV_per_angstrom": 0.071, "dopants": {"Mo": {"effective_coordination_number": 4.07, "oxygen_bond_angstrom": 1.788, "share_of_its_oxygens_on_Si": 0.22, "share_of_its_oxygens_on_Hf": 0.33}, "Y": {"effective_coordination_number": 4.68, "oxygen_bond_angstrom": 2.216, "share_of_its_oxygens_on_Si": 0.31, "share_of_its_oxygens_on_Hf": 0.5}}, "Si_O_Si_bridges": 45, "oxygens_on_one_Si": 7, "O_O_bonds": 0}, "structure_from_the_learned_potentials": {"cell_angstrom": [10.5, 10.5, 29.0], "elements": "O O Si O O O O O O Si Si Si Si O O Si O Si O O O Si Si O O Si O O Si O O O O Si O Si Si O O Si O O O O O O O O Si O O O Si O O O O Si Si Si Si O Si Si O O O O O Si O O Hf O O Hf O Hf Hf O O O Hf Hf O O Hf O Hf O Hf O O O Hf O Hf O O O O O Hf O O O O O O O O O O O O O O O O Hf O O Hf Hf O O O Hf O O Hf Hf O O O Hf O O Hf Hf O Hf Hf Hf O O O O Mo O Y O Y Y O O O O Y O O Mo Y O Y O O", "tags": "11001001010010001110111011101010100111100110100101100101011000010011101021212121212121112222221211111221222211121111211111121122221122221221212211111111111111111111111", "positions_angstrom": [[8.544, 3.692, 11.735], [4.461, 8.524, 9.638], [0.344, 5.976, 5.939], [9.718, 9.804, 5.127], [4.359, 3.036, 11.05], [4.152, 6.838, 7.625], [7.251, 0.693, 5.011], [0.569, 4.395, 11.645], [0.529, 8.757, 7.246], [7.007, 10.408, 11.129], [0.458, 9.596, 8.618], [3.5, 6.407, 6.198], [5.399, 6.617, 14.108], [6.832, 5.11, 6.489], [0.654, 3.058, 7.67], [5.507, 4.121, 6.357], [6.956, 10.402, 9.513], [9.393, 8.678, 11.038], [7.448, 5.281, 8.801], [6.113, 8.684, 7.631], [2.118, 2.229, 9.818], [6.109, 4.293, 9.093], [1.666, 5.54, 12.085], [4.323, 5.068, 5.742], [3.338, 2.845, 15.176], [1.7, 8.343, 11.041], [6.796, 3.013, 9.837], [5.189, 3.599, 7.865], [0.751, 2.104, 8.959], [5.562, 2.706, 5.485], [6.864, 7.359, 13.914], [8.28, 10.356, 7.215], [8.391, 9.792, 11.728], [6.818, 10.139, 7.898], [4.544, 0.043, 5.095], [3.274, 1.901, 10.899], [4.706, 4.639, 11.635], [5.711, 9.592, 11.688], [9.637, 9.173, 9.494], [5.759, 1.071, 5.648], [3.595, 9.379, 7.246], [5.245, 6.087, 12.539], [7.067, 1.382, 11.853], [9.48, 6.137, 6.868], [2.683, 1.648, 12.447], [8.721, 3.647, 7.219], [3.735, 7.748, 5.236], [1.679, 9.067, 9.577], [0.486, 8.895, 5.612], [10.075, 2.513, 9.99], [1.331, 6.17, 13.504], [1.92, 6.02, 6.416], [4.563, 8.34, 8.05], [6.189, 3.948, 12.293], [1.916, 9.595, 5.167], [5.257, 5.184, 10.158], [0.292, 7.362, 5.042], [4.282, 9.495, 10.908], [7.103, 2.927, 11.406], [8.717, 0.44, 5.743], [3.476, 9.358, 5.617], [0.119, 4.393, 5.46], [10.071, 3.192, 6.454], [10.103, 3.104, 11.514], [9.642, 1.796, 5.742], [0.574, 0.648, 8.242], [3.05, 8.895, 11.792], [3.938, 0.505, 10.449], [5.076, 8.033, 18.174], [8.234, 5.179, 7.356], [8.754, 7.235, 11.215], [5.866, 0.78, 7.245], [6.591, 5.842, 22.462], [6.517, 8.272, 20.206], [4.842, 6.956, 22.171], [6.691, 6.878, 18.732], [6.59, 4.469, 23.934], [4.848, 4.135, 19.862], [1.344, 3.179, 23.562], [5.054, 5.433, 18.169], [3.093, 4.47, 23.933], [6.532, 0.283, 20.269], [8.342, 8.429, 23.558], [4.572, 4.171, 16.415], [1.345, 9.684, 21.975], [3.784, 0.128, 14.674], [8.272, 4.046, 19.78], [10.075, 3.093, 20.028], [3.091, 5.842, 22.459], [3.092, 9.719, 23.934], [10.092, 0.596, 22.458], [10.092, 4.472, 23.935], [3.092, 2.029, 23.989], [6.592, 7.278, 23.987], [1.458, 9.557, 19.899], [1.344, 4.433, 21.978], [9.993, 6.674, 18.537], [9.983, 5.581, 20.27], [1.338, 5.81, 18.42], [4.419, 2.924, 18.071], [4.628, 0.282, 18.259], [8.34, 4.434, 21.979], [8.342, 3.178, 23.562], [10.066, 0.2, 20.308], [10.092, 2.03, 23.986], [3.091, 7.278, 23.984], [4.842, 1.707, 22.171], [10.092, 7.281, 23.986], [3.139, 4.857, 12.081], [3.092, 8.316, 19.791], [8.369, 2.859, 18.023], [8.34, 9.683, 21.974], [6.362, 0.205, 16.349], [7.198, 7.41, 16.487], [6.504, 3.002, 19.771], [3.169, 0.348, 20.394], [8.342, 6.958, 22.17], [3.201, 5.587, 20.199], [3.082, 5.516, 16.503], [6.56, 1.455, 17.82], [6.6, 5.545, 20.3], [8.266, 5.422, 18.171], [3.008, 1.652, 18.793], [6.592, 0.593, 22.461], [8.997, 8.909, 14.629], [3.083, 3.046, 20.26], [10.091, 9.722, 23.928], [1.343, 8.429, 23.558], [4.842, 9.68, 21.977], [1.344, 1.71, 22.171], [8.219, 9.612, 19.865], [1.337, 4.244, 19.821], [4.843, 4.431, 21.976], [6.593, 2.029, 23.988], [6.593, 9.72, 23.933], [4.842, 8.426, 23.56], [0.186, 8.188, 19.517], [8.342, 1.709, 22.17], [3.092, 0.593, 22.462], [3.25, 6.762, 18.347], [1.342, 6.958, 22.169], [4.866, 9.459, 19.862], [10.091, 5.844, 22.462], [4.843, 3.178, 23.56], [5.598, 5.29, 15.056], [4.272, 7.605, 14.705], [0.34, 8.847, 11.813], [8.662, 5.697, 14.473], [2.73, 1.431, 14.272], [8.244, 0.307, 18.282], [10.119, 1.565, 18.447], [6.288, 3.003, 16.392], [8.166, 3.912, 16.112], [7.648, 5.895, 12.394], [1.514, 0.294, 18.329], [1.176, 0.868, 14.835], [10.001, 7.028, 16.369], [9.087, 2.209, 15.349], [4.776, 9.306, 16.35], [8.388, 7.981, 18.657], [2.697, 8.184, 17.005], [8.506, 7.362, 15.319], [2.145, 6.978, 15.311], [1.68, 6.731, 10.94], [9.501, 0.705, 14.055], [10.3, 1.916, 12.534], [1.472, 2.918, 18.261]]}, "structure_after_r2SCAN": {"cell_angstrom": [10.5, 10.5, 29.0], "elements": "O O Si O O O O O O Si Si Si Si O O Si O Si O O O Si Si O O Si O O Si O O O O Si O Si Si O O Si O O O O O O O O Si O O O Si O O O O Si Si Si Si O Si Si O O O O O Si O O Hf O O Hf O Hf Hf O O O Hf Hf O O Hf O Hf O Hf O O O Hf O Hf O O O O O Hf O O O O O O O O O O O O O O O O Hf O O Hf Hf O O O Hf O O Hf Hf O O O Hf O O Hf Hf O Hf Hf Hf O O O O Mo O Y O Y Y O O O O Y O O Mo Y O Y O O", "tags": "11001001010010001110111011101010100111100110100101100101011000010011101021212121212121112222221211111221222211121111211111121122221122221221212211111111111111111111111", "positions_angstrom": [[8.492, 3.682, 11.684], [4.465, 8.491, 9.637], [0.344, 5.976, 5.939], [9.718, 9.804, 5.127], [4.326, 2.977, 11.016], [4.152, 6.838, 7.625], [7.251, 0.693, 5.011], [0.51, 4.374, 11.457], [0.529, 8.757, 7.246], [6.985, 10.386, 11.118], [0.458, 9.596, 8.618], [3.5, 6.407, 6.198], [5.287, 6.566, 13.996], [6.832, 5.11, 6.489], [0.654, 3.058, 7.67], [5.507, 4.121, 6.357], [6.944, 10.396, 9.506], [9.376, 8.653, 11.002], [7.454, 5.263, 8.803], [6.113, 8.684, 7.631], [2.094, 2.229, 9.778], [6.115, 4.269, 9.08], [1.595, 5.505, 11.93], [4.323, 5.068, 5.742], [3.154, 2.747, 15.027], [1.686, 8.315, 11.0], [6.781, 2.976, 9.81], [5.189, 3.599, 7.865], [0.722, 2.096, 8.948], [5.562, 2.706, 5.485], [6.73, 7.339, 13.757], [8.28, 10.356, 7.215], [8.383, 9.78, 11.694], [6.818, 10.139, 7.898], [4.544, 0.043, 5.095], [3.235, 1.85, 10.848], [4.634, 4.586, 11.573], [5.686, 9.585, 11.68], [9.631, 9.169, 9.469], [5.759, 1.071, 5.648], [3.595, 9.379, 7.246], [5.132, 6.028, 12.436], [7.053, 1.357, 11.841], [9.48, 6.137, 6.868], [2.574, 1.553, 12.34], [8.721, 3.647, 7.219], [3.735, 7.748, 5.236], [1.684, 9.084, 9.562], [0.486, 8.895, 5.612], [10.002, 2.458, 9.934], [1.187, 6.139, 13.32], [1.92, 6.02, 6.416], [4.563, 8.34, 8.05], [6.129, 3.904, 12.258], [1.916, 9.595, 5.167], [5.235, 5.142, 10.118], [0.292, 7.362, 5.042], [4.261, 9.472, 10.894], [7.063, 2.901, 11.385], [8.717, 0.44, 5.743], [3.476, 9.358, 5.617], [0.119, 4.393, 5.46], [10.071, 3.192, 6.454], [10.041, 3.088, 11.444], [9.642, 1.796, 5.742], [0.574, 0.648, 8.242], [3.028, 8.86, 11.766], [3.918, 0.465, 10.384], [4.913, 7.871, 17.95], [8.234, 5.179, 7.356], [8.709, 7.226, 11.139], [5.866, 0.78, 7.245], [6.42, 5.644, 22.215], [6.344, 8.107, 19.974], [4.671, 6.757, 21.924], [6.537, 6.726, 18.515], [6.419, 4.271, 23.687], [4.676, 3.956, 19.628], [1.172, 2.98, 23.315], [4.897, 5.281, 17.952], [2.922, 4.271, 23.686], [6.363, 0.114, 20.031], [8.171, 8.23, 23.311], [4.434, 4.074, 16.228], [1.174, 9.485, 21.728], [3.604, 0.025, 14.565], [8.105, 3.871, 19.535], [9.903, 2.908, 19.766], [2.92, 5.644, 22.212], [2.92, 9.521, 23.687], [9.921, 0.397, 22.211], [9.921, 4.273, 23.688], [2.921, 1.83, 23.741], [6.421, 7.08, 23.74], [1.295, 9.395, 19.652], [1.172, 4.235, 21.731], [9.851, 6.501, 18.323], [9.808, 5.385, 20.024], [1.179, 5.619, 18.174], [4.228, 2.79, 17.82], [4.486, 0.138, 18.014], [8.169, 4.235, 21.732], [8.171, 2.98, 23.314], [9.899, 0.014, 20.042], [9.921, 1.832, 23.739], [2.92, 7.08, 23.737], [4.671, 1.509, 21.924], [9.921, 7.083, 23.739], [3.051, 4.798, 11.964], [2.937, 8.148, 19.576], [8.192, 2.702, 17.778], [8.169, 9.485, 21.727], [6.213, 0.095, 16.075], [7.072, 7.378, 16.315], [6.33, 2.827, 19.504], [3.003, 0.176, 20.137], [8.17, 6.76, 21.923], [3.034, 5.406, 19.954], [2.943, 5.421, 16.268], [6.421, 1.325, 17.562], [6.442, 5.364, 20.056], [8.104, 5.262, 17.917], [2.843, 1.484, 18.542], [6.42, 0.394, 22.214], [8.903, 8.844, 14.452], [2.912, 2.859, 20.02], [9.92, 9.523, 23.68], [1.172, 8.23, 23.311], [4.67, 9.482, 21.73], [1.172, 1.512, 21.924], [8.054, 9.464, 19.63], [1.168, 4.056, 19.574], [4.672, 4.233, 21.729], [6.422, 1.83, 23.74], [6.422, 9.521, 23.686], [4.671, 8.228, 23.313], [0.085, 7.978, 19.299], [8.171, 1.511, 21.923], [2.92, 0.394, 22.215], [3.088, 6.611, 18.149], [1.17, 6.76, 21.922], [4.7, 9.297, 19.626], [9.92, 5.645, 22.215], [4.672, 2.979, 23.313], [5.514, 5.245, 14.932], [4.129, 7.527, 14.556], [0.323, 8.8, 11.777], [8.517, 5.647, 14.292], [2.549, 1.322, 14.16], [8.072, 0.14, 18.03], [9.955, 1.401, 18.172], [6.127, 2.899, 16.161], [7.994, 3.832, 15.891], [7.534, 5.885, 12.262], [1.351, 0.131, 18.074], [0.991, 0.775, 14.72], [9.87, 6.932, 16.18], [8.909, 2.101, 15.178], [4.648, 9.182, 16.16], [8.258, 7.801, 18.494], [2.508, 8.069, 16.848], [8.384, 7.311, 15.154], [1.962, 6.905, 15.161], [1.667, 6.714, 10.805], [9.339, 0.623, 13.891], [10.256, 1.917, 12.473], [1.313, 2.758, 18.009]]}, "run_times": ["melt and quench of 2 cells with the learned potential PET-MAD, 64 runs (167 atoms): 3,238 to 5,527 s each on 4 vCPUs (AMD EPYC, Intel Xeon).", "r²SCAN relaxation, 128 runs (167 atoms): 131 to 953 s each on 16 vCPUs (AMD EPYC, Intel Xeon).", "HSE06 single point, 4 runs (167 atoms): 482 to 805 s each on 16 vCPUs (AMD EPYC, Intel Xeon)."]}